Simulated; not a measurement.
{"formula": "PtGeSe3", "space_group": "C2/m", "property": "effective masses", "method": {"name": "r²SCAN+rVV10 without spin–orbit coupling or phonons, as the bare bands' conductivity masses, averaged over each edge's carriers at 300 K", "program": "The DFT code and BoltzTraP2 26.3.1", "known_error": "In our tests against HSE06 with spin–orbit coupling, r²SCAN's mean masses were 8% off for the electrons of 12 semiconductors and 13% off for the holes of nine, which were mostly too light."}, "notes": ["A carrier's mass is the harmonic mean over directions.", "The distance to the next band is the least at one k-point, among the states within 0.1 eV of the edge.", "Spin–orbit coupling on its heavy atoms can change the masses markedly.", "Coordinates of k are in the reciprocal axes of the conventional cell."], "caution": "The crystal's structure or ground state is in some doubt; see the notes after the results.", "values": {"electron_mass_mₑ": 0.38, "electron_masses_by_direction_mₑ": {"along b": 0.3, "at 5° from the normal to the ab plane": 0.31, "at 5° from a": 0.71}, "electron_density_of_states_mass_mₑ": 0.41, "effective_density_of_conduction_states_at_300_K_per_cm3": 6.6e+18, "conduction_bottom_at": "zone-boundary point k = (0, 0, 0.5)", "distance_to_the_next_conduction_band_eV": 0.99, "hole_mass_mₑ": 0.83, "hole_masses_by_direction_mₑ": {"at 23° from [101]": 0.56, "at 3° from [10−1]": 1.0, "along b": 1.2}, "hole_density_of_states_mass_mₑ": 0.92, "effective_density_of_valence_states_at_300_K_per_cm3": 2.2e+19, "valence_top_at": "zone-boundary point k = (0, 0, 0.5)", "distance_to_the_next_valence_band_eV": 0.54}, "structure": {"cell": {"a": 14.92, "b": 3.645, "c": 9.532, "beta": 107.72}, "sites": [["Pt", "4i", 0.1195, 0, 0.4749], ["Ge", "4i", 0.4169, 0, 0.1936], ["Se", "4i", 0.1289, 0, 0.9721], ["Se", "4i", 0.3189, 0, 0.3513], ["Se", "4i", 0.4155, 0, 0.7042]], "relaxed_in": "r²SCAN+rVV10", "starting_structure": "a calculated one from the Open Quantum Materials Database"}, "ground_state": {"method": "r²SCAN+rVV10", "program": "dft", "energy_above_hull_meV_per_atom": 80, "magnetic_order": "none"}, "notes_on_the_results": {"notes": ["The remaining notes are on the crystal's structure and ground state.", "The crystal's relaxation moved far from the starting structure.", "At its size, the gap in r²SCAN+rVV10 is typically 20 to 40% too narrow, by our tests, and can be under half the real one."]}, "run_times": {"this_property": ["r²SCAN+rVV10 single point with band energies, 5 runs (10 atoms, 120 k-points): from 11 s (bands at 69 k-points) to 17 s (bands at 320 k-points) on 16 vCPUs (AMD EPYC), summing to 69 s.", "BoltzTraP2, band interpolation and Boltzmann transport (10 atoms, 3 bands, 475 irreducible k-points): 4 s on 4 vCPUs (Intel Xeon).", "Together these used 19 vCPU-minutes."]}}